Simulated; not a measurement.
{"material": "WC on InAlAs₂(001)", "family": "semiconductors under one contact", "design": {"semiconductor": "InAlAs2", "face": "(001)", "contact": "WC"}, "name": "WC on InAlAs₂(001)", "semiconductor": "InAlAs2", "semiconductor_face": "(001)", "contact": "WC", "contact_structure": "WC type", "contact_space_group": "P-6m2", "spin": "none, so any magnetic order is left out", "terminating_element": null, "segregated_element": null, "method": "Periodic cells of alternating semiconductor and contact, each with two interfaces and its own orientation of the contact, which takes the strain. The learned potential PET-MAD chose each cell's endings and arrangement. Our DFT code then relaxed all but the semiconductor's middle in r²SCAN (PAW, 480 eV). A barrier joins r²SCAN's Fermi level to the bulk's HSE06 band edges through the electrostatic potential in that middle, with spin–orbit coupling in the valence edge. It and the interface energy are means of the cell's two interfaces. The interface energy is against the bulk semiconductor and the strained contact, whose strain energy is the learned potential's, at the chemical potentials given, which are in the middle of any range that is left free, and against the pure element for any added atoms. That with no reservoir has each cell at the potentials that favour it least, of those that the two crystals allow with the difference between the two mixed elements held as given. A relaxation has settled once its forces are under 0.12 eV/Å and the next step promises under 0.03 eV, or once they are under 0.35 eV/Å and two steps have gained under 0.03 eV.", "check_against_measurements": {"summary": "The calculated electron barriers were compared with 84 published values, for cleanly laid metals and a few silicides on 16 semiconductors, and their difference between two semiconductors under one contact was 0.42 eV off (root mean square), or 0.38 eV without two partly finished cases. Diamond, SiC, GaN and ZnO were then set aside, as their barriers had been 0.6 to 1.2 eV off in separate checks of changing the contact, and on the other eleven it was 0.30 eV off, against 0.58 eV for predicting none, with barriers that were 0.16 eV too low on average, and nearly 0.4 eV on ZnS, ZnTe and CdTe. The difference between two contacts on one III–V crystal was worse than predicting none, and so was that between two nitrides or other such compounds on Si or Ge. On Ge, counting a later comparison, six of the seven contacts that were calculated under 0.35 eV measure 0.49 to 0.60. The ordered alloys, InAs, GaSb, AlSb, AlP, BP, BAs, BeTe, CdSe, the polar faces of CdS, compound contacts on any of these but Si and Ge, hole barriers, interface energies and the effect of changing the face are unchecked.", "properties": {"electron barrier": {"bar": "missed, with an error in a change of 0.42 eV, against a bar of 0.40 and 1.50 for predicting no change, once two partly finished cases are counted", "least_change_taken_as_resolved": "0.45 eV"}}, "failed": {"a barrier's change between two contacts on one III–V crystal": "an error in a change of 0.22 eV, against a bar of 0.40 and 0.17 for predicting no change", "a barrier's change between two nitrides or other such compounds on Si or Ge": "an error in a change of 0.36 eV, against a bar of 0.40 and 0.26 for predicting no change"}}, "notes": ["arsenic's chemical potential is against its layers as r²SCAN relaxed them, which lie much further apart than in grey arsenic", "every interface is clean and at 0 K; the search lets the outer 3 to 4 Å of each crystal mix, which for a reactive metal can take up most or all of the contact, as that may be only 11 Å thick", "the search is short and can miss the lowest arrangement, and the barriers have no image lowering or band bending", "the k-mesh is shifted to leave out the zone's centre, so states at a band's very edge aren't sampled; a negative barrier means that the Fermi level lies in the band, and its size is rough", "VASP supplied the band edges' small steps from the k-mesh to the true extrema, and the spin–orbit shift", "the two mixed elements' chemical potentials differ as the energies of formation of InAs and AlAs do, or as nearly as the contact allows", "InAlAs₂ is an ordered crystal, which stands for the alloy with equal parts"], "caution": "Some of these results are doubtful; see the notes after them.", "electron_barrier_eV": 0.42, "hole_barrier_eV": 0.94, "hse06_band_gap_eV": 1.36, "interface_energy_J_per_m2": 2.79, "interface_energy_with_no_reservoir_J_per_m2": 3.05, "values_are": "means over the cells", "cells_without_a_result": 0, "barrier_standard_error_eV": 0.14, "barrier_standard_error_is": "from the difference between a cell's two interfaces", "chemical_potentials_against_the_elements_eV": {"In": -0.37, "Al": -0.85, "As": -0.37, "W": -0.23, "C": -0.23}, "cells": [{"contact_face": "(0001)", "contact_strains_percent": [0.9, -2.9], "area_angstrom2": 86.3, "formula": "C48Al20As43In18W60", "electron_barrier_eV": 0.43, "hole_barrier_eV": 0.93, "interface_energy_J_per_m2": 2.67, "rough_electron_barriers_at_the_semiconductors_upper_and_lower_faces_from_the_field_in_its_middle_eV": [0.78, 0.08], "depth_of_the_deepest_atom_whose_bonding_differs_from_the_bulks_angstrom": 4.7, "k_mesh": [6, 2, 1], "largest_force_eV_per_angstrom": 0.1, "relaxation_settled": true, "thickest_mixed_layer_angstrom": 0.0, "contact_atoms": 108, "contact_atoms_over_3.6_angstrom_from_the_semiconductors": 75, "structure_from_the_learned_potential": {"lattice_angstrom": [[4.156, 4.156, 0.0], [-12.467, 8.311, 0.0], [-0.516, 3.199, 36.693]], "species": ["W", "W", "W", "W", "W", "W", "W", "W", "W", "W", "W", "W", "C", "C", "C", "C", "C", "C", "C", "C", "C", "C", "C", "C", "W", "W", "W", "W", "W", "W", "W", "W", "W", "W", "W", "W", "As", "As", "As", "As", "As", "As", "As", "In", "In", "In", "Al", "Al", "Al", "Al", "Al", "As", "As", "As", "As", "As", "In", "In", "In", "In", "In", "As", "As", "As", "As", "As", "Al", "Al", "Al", "Al", "Al", "As", "As", "As", "As", "As", "In", "In", "In", "In", "In", "As", "As", "As", "As", "As", "Al", "Al", "Al", "Al", "Al", "As", "As", "As", "As", "As", "In", "In", "In", "In", "In", "As", "As", "As", "As", "As", "Al", "Al", "Al", "Al", "Al", "As", "As", "As", "As", "As", "As", "W", "W", "W", "W", "W", "W", "W", "W", "W", "W", "W", "W", "C", "C", "C", "C", "C", "C", "C", "C", "C", "C", "C", "C", "W", "W", "W", "W", "W", "W", "W", "W", "W", "W", "W", "W", "C", "C", "C", "C", "C", "C", "C", "C", "C", "C", "C", "C", "W", "W", "W", "W", "W", "W", "W", "W", "W", "W", "W", "W", "C", "C", "C", "C", "C", "C", "C", "C", "C", "C", "C", "C"], "cartesian_positions_angstrom": [[-10.19, 7.438, -14.431], [-8.111, 9.513, -14.433], [3.667, 3.98, -14.45], [0.9, 4.673, -14.446], [-1.178, 2.594, -14.445], [-1.878, 5.365, -14.41], [-3.952, 3.285, -14.402], [1.589, 1.903, -14.441], [-2.572, 8.132, -14.364], [-7.416, 6.739, -14.375], [-5.341, 8.814, -14.374], [-4.651, 6.051, -14.356], [-7.651, 11.135, -13.03], [-9.737, 9.055, -13.024], [2.07, 3.506, -13.037], [-1.393, 6.965, -12.963], [-9.04, 6.268, -12.968], [-2.774, 2.128, -13.019], [-0.707, 4.209, -13.03], [-0.006, 1.43, -13.027], [-6.958, 8.352, -12.971], [-3.487, 4.883, -12.952], [-6.268, 5.588, -12.902], [-4.189, 7.666, -12.908], [-8.18, 9.567, -11.646], [-10.243, 7.484, -11.642], [3.684, 3.987, -11.607], [-2.54, 8.104, -11.509], [0.934, 4.639, -11.622], [-1.839, 5.327, -11.603], [-3.907, 3.212, -11.537], [-1.112, 2.594, -11.622], [-7.5, 6.798, -11.504], [-5.402, 8.867, -11.504], [1.575, 1.914, -11.515], [-4.64, 6.036, -11.439], [-4.137, 7.723, -9.575], [0.249, 3.321, -9.603], [-3.378, 4.758, -9.588], [-6.343, 5.593, -9.568], [1.037, 0.251, -9.537], [-7.278, 8.527, -9.542], [-2.434, 1.847, -9.624], [3.172, 2.203, -9.106], [-1.126, 6.468, -9.097], [-5.34, 10.587, -9.128], [-8.208, 7.776, -7.145], [-4.116, 3.938, -7.242], [-4.094, 8.851, -7.257], [0.033, -0.321, -7.231], [0.022, 4.535, -7.372], [-10.345, 8.3, -5.922], [-6.208, 4.197, -5.928], [-6.144, 8.284, -5.919], [2.078, 4.217, -5.97], [-2.014, 4.117, -5.956], [-6.233, 10.389, -4.298], [-2.078, 6.233, -4.298], [-6.233, 6.233, -4.298], [-10.389, 10.389, -4.298], [-2.078, 2.078, -4.298], [-8.311, 6.233, -2.695], [0.0, 6.233, -2.695], [-4.156, 6.233, -2.695], [-8.311, 10.389, -2.695], [0.0, 2.078, -2.695], [-8.311, 8.311, -1.348], [-4.156, 4.156, -1.348], [-4.156, 8.311, -1.348], [0.0, 0.0, -1.348], [0.0, 4.156, -1.348], [-10.389, 8.311, 0.0], [-6.233, 4.156, 0.0], [-6.233, 8.311, 0.0], [2.078, 4.156, 0.0], [-2.078, 4.156, 0.0], [-6.233, 10.389, 1.603], [-2.078, 6.233, 1.603], [-6.233, 6.233, 1.603], [-10.389, 10.389, 1.603], [-2.078, 2.078, 1.603], [-8.311, 6.233, 3.206], [0.0, 6.233, 3.206], [-4.156, 6.233, 3.206], [-8.311, 10.389, 3.206], [0.0, 2.078, 3.206], [-8.311, 8.311, 4.554], [-4.156, 4.156, 4.554], [-4.156, 8.311, 4.554], [0.0, 0.0, 4.554], [0.0, 4.156, 4.554], [-10.376, 8.232, 5.923], [-6.239, 4.249, 5.95], [-6.244, 8.295, 5.972], [2.081, 4.078, 5.82], [-2.085, 4.252, 5.849], [-2.029, 2.077, 7.228], [-10.264, 10.346, 7.463], [-2.166, 6.31, 7.504], [-6.31, 10.345, 7.65], [-6.263, 6.278, 7.724], [0.114, 6.155, 8.846], [-0.034, 2.062, 8.872], [-8.387, 10.236, 9.244], [-4.083, 6.292, 9.306], [-8.401, 5.928, 9.35], [0.072, 4.107, 10.151], [4.02, 4.154, 10.174], [-3.875, 4.012, 10.203], [-4.14, 8.21, 11.196], [-8.767, 7.076, 11.481], [-10.792, 8.945, 11.66], [-1.884, 4.097, 11.65], [-6.816, 8.994, 11.716], [2.025, 3.985, 11.709], [-1.411, 7.304, 11.743], [-6.04, 6.083, 11.772], [-0.275, 0.251, 13.605], [-3.758, 3.704, 13.62], [1.766, 2.293, 13.631], [-2.464, 8.568, 13.654], [-1.708, 5.739, 13.661], [-5.144, 9.273, 13.688], [-7.266, 7.221, 13.705], [-4.463, 6.497, 13.713], [-7.94, 9.981, 13.75], [-1.005, 2.996, 13.734], [1.059, 5.12, 13.735], [-10.001, 7.855, 13.777], [-1.233, 7.409, 15.076], [-6.074, 6.014, 15.096], [2.238, 3.938, 15.091], [-3.322, 5.306, 15.089], [0.174, 1.83, 15.094], [-2.616, 2.551, 15.091], [-6.76, 8.795, 15.127], [-7.461, 11.557, 15.124], [-0.541, 4.612, 15.106], [-9.538, 9.472, 15.129], [-4.016, 8.089, 15.129], [-8.832, 6.692, 15.158], [-3.783, 3.709, 16.51], [-6.546, 4.403, 16.525], [-0.312, 0.242, 16.524], [1.769, 2.324, 16.528], [-1.703, 5.789, 16.516], [-4.473, 6.478, 16.534], [-5.16, 9.251, 16.555], [-7.232, 7.173, 16.554], [1.072, 5.09, 16.527], [-1.004, 3.01, 16.528], [-7.93, 9.944, 16.559], [-10.007, 7.866, 16.564], [-7.463, 11.551, 17.983], [-8.845, 6.703, 18.0], [-9.537, 9.474, 17.984], [-6.771, 8.783, 17.997], [-4.002, 8.091, 17.98], [-1.234, 7.401, 17.956], [-2.619, 2.55, 17.951], [-6.08, 6.014, 17.979], [-3.313, 5.322, 17.954], [-0.539, 4.627, 17.953], [2.234, 3.933, 17.962], [0.158, 1.852, 17.96], [-7.928, 9.94, 19.431], [-5.162, 9.252, 19.437], [-10.006, 7.862, 19.432], [-7.24, 7.174, 19.436], [-4.473, 6.486, 19.412], [-1.702, 5.793, 19.387], [1.072, 5.096, 19.389], [-6.551, 4.408, 19.409], [-3.78, 3.715, 19.388], [-1.006, 3.018, 19.388], [1.768, 2.322, 19.401], [-0.31, 0.243, 19.401], [-7.461, 11.546, 20.858], [-8.849, 6.703, 20.887], [-9.539, 9.469, 20.859], [-6.772, 8.781, 20.887], [-4.006, 8.095, 20.865], [-1.234, 7.406, 20.825], [-2.614, 2.553, 20.813], [-6.081, 6.017, 20.863], [-3.311, 5.327, 20.825], [-0.538, 4.632, 20.814], [2.234, 3.933, 20.824], [0.156, 1.854, 20.823]]}, "structure_relaxed_in_r2scan": {"lattice_angstrom": [[4.156, 4.156, 0.0], [-12.467, 8.311, 0.0], [-0.538, 3.412, 36.681]], "species": ["W", "W", "W", "W", "W", "W", "W", "W", "W", "W", "W", "W", "C", "C", "C", "C", "C", "C", "C", "C", "C", "C", "C", "C", "W", "W", "W", "W", "W", "W", "W", "W", "W", "W", "W", "W", "As", "As", "As", "As", "As", "As", "As", "In", "In", "In", "Al", "Al", "Al", "Al", "Al", "As", "As", "As", "As", "As", "In", "In", "In", "In", "In", "As", "As", "As", "As", "As", "Al", "Al", "Al", "Al", "Al", "As", "As", "As", "As", "As", "In", "In", "In", "In", "In", "As", "As", "As", "As", "As", "Al", "Al", "Al", "Al", "Al", "As", "As", "As", "As", "As", "In", "In", "In", "In", "In", "As", "As", "As", "As", "As", "Al", "Al", "Al", "Al", "Al", "As", "As", "As", "As", "As", "As", "W", "W", "W", "W", "W", "W", "W", "W", "W", "W", "W", "W", "C", "C", "C", "C", "C", "C", "C", "C", "C", "C", "C", "C", "W", "W", "W", "W", "W", "W", "W", "W", "W", "W", "W", "W", "C", "C", "C", "C", "C", "C", "C", "C", "C", "C", "C", "C", "W", "W", "W", "W", "W", "W", "W", "W", "W", "W", "W", "W", "C", "C", "C", "C", "C", "C", "C", "C", "C", "C", "C", "C"], "cartesian_positions_angstrom": [[-10.192, 7.215, -14.45], [-8.118, 9.295, -14.457], [3.659, 3.749, -14.458], [0.892, 4.442, -14.443], [-1.183, 2.364, -14.44], [-1.871, 5.142, -14.388], [-3.95, 3.061, -14.385], [1.578, 1.672, -14.458], [-2.567, 7.915, -14.367], [-7.42, 6.532, -14.383], [-5.343, 8.606, -14.383], [-4.646, 5.83, -14.359], [-7.641, 10.905, -13.031], [-9.737, 8.809, -13.032], [2.072, 3.258, -13.034], [-1.394, 6.741, -12.936], [-9.037, 6.063, -12.969], [-2.762, 1.883, -12.962], [-0.691, 3.955, -12.992], [-0.025, 1.178, -13.026], [-6.961, 8.144, -12.969], [-3.464, 4.664, -12.897], [-6.265, 5.381, -12.889], [-4.186, 7.462, -12.894], [-8.196, 9.359, -11.686], [-10.234, 7.245, -11.632], [3.684, 3.739, -11.624], [-2.558, 7.924, -11.522], [0.957, 4.394, -11.62], [-1.809, 5.11, -11.573], [-3.922, 3.016, -11.542], [-1.114, 2.357, -11.602], [-7.5, 6.598, -11.532], [-5.402, 8.67, -11.543], [1.567, 1.659, -11.647], [-4.656, 5.856, -11.458], [-4.18, 7.521, -9.59], [0.124, 3.199, -9.549], [-3.394, 4.622, -9.585], [-6.338, 5.411, -9.571], [1.028, -0.05, -9.492], [-7.271, 8.505, -9.513], [-2.526, 1.648, -9.625], [2.928, 2.151, -9.212], [-1.117, 6.327, -9.028], [-5.07, 10.576, -8.982], [-8.214, 8.941, -7.121], [-4.226, 3.98, -7.255], [-4.188, 8.661, -7.298], [0.142, -0.675, -7.121], [0.004, 4.351, -7.301], [-10.309, 8.324, -5.886], [-6.285, 4.195, -5.926], [-6.174, 8.278, -5.895], [2.115, 4.168, -5.996], [-2.103, 4.125, -5.954], [-6.233, 10.389, -4.298], [-2.078, 6.233, -4.298], [-6.233, 6.233, -4.298], [-10.389, 10.389, -4.298], [-2.078, 2.078, -4.298], [-8.311, 6.233, -2.695], [0.0, 6.233, -2.695], [-4.156, 6.233, -2.695], [-8.311, 10.389, -2.695], [0.0, 2.078, -2.695], [-8.311, 8.311, -1.348], [-4.156, 4.156, -1.348], [-4.156, 8.311, -1.348], [0.0, 0.0, -1.348], [0.0, 4.156, -1.348], [-10.389, 8.311, 0.0], [-6.233, 4.156, 0.0], [-6.233, 8.311, 0.0], [2.078, 4.156, 0.0], [-2.078, 4.156, 0.0], [-6.233, 10.389, 1.603], [-2.078, 6.233, 1.603], [-6.233, 6.233, 1.603], [-10.389, 10.389, 1.603], [-2.078, 2.078, 1.603], [-8.311, 6.233, 3.206], [0.0, 6.233, 3.206], [-4.156, 6.233, 3.206], [-8.311, 10.389, 3.206], [0.0, 2.078, 3.206], [-8.311, 8.311, 4.554], [-4.156, 4.156, 4.554], [-4.156, 8.311, 4.554], [0.0, 0.0, 4.554], [0.0, 4.156, 4.554], [-10.374, 8.232, 5.916], [-6.24, 4.247, 5.942], [-6.242, 8.284, 5.976], [2.081, 4.11, 5.813], [-2.08, 4.264, 5.834], [-2.011, 2.106, 7.239], [-10.269, 10.365, 7.434], [-2.143, 6.305, 7.501], [-6.294, 10.345, 7.651], [-6.304, 6.257, 7.727], [0.127, 6.215, 8.846], [-0.01, 2.113, 8.872], [-8.395, 10.256, 9.201], [-4.101, 6.222, 9.26], [-8.396, 5.894, 9.404], [0.118, 4.178, 10.156], [4.008, 4.174, 10.136], [-3.88, 4.004, 10.313], [-4.122, 8.034, 11.113], [-8.653, 7.348, 11.386], [-10.807, 8.942, 11.678], [-1.811, 4.004, 11.619], [-6.81, 9.113, 11.768], [2.061, 4.039, 11.706], [-1.491, 7.205, 11.757], [-6.08, 6.061, 11.825], [-0.293, 0.261, 13.669], [-3.81, 3.658, 13.683], [1.758, 2.296, 13.681], [-2.488, 8.541, 13.708], [-1.784, 5.701, 13.748], [-5.157, 9.284, 13.777], [-7.282, 7.24, 13.764], [-4.493, 6.477, 13.769], [-7.96, 10.037, 13.783], [-1.074, 2.974, 13.774], [1.047, 5.095, 13.755], [-10.005, 7.884, 13.814], [-1.273, 7.372, 15.081], [-6.113, 5.998, 15.104], [2.21, 3.936, 15.082], [-3.371, 5.273, 15.122], [0.157, 1.835, 15.102], [-2.658, 2.518, 15.125], [-6.783, 8.813, 15.135], [-7.458, 11.573, 15.148], [-0.579, 4.585, 15.12], [-9.544, 9.476, 15.146], [-4.057, 8.073, 15.148], [-8.85, 6.704, 15.169], [-3.82, 3.688, 16.553], [-6.579, 4.393, 16.568], [-0.326, 0.244, 16.559], [1.75, 2.319, 16.557], [-1.74, 5.765, 16.562], [-4.5, 6.466, 16.574], [-5.175, 9.252, 16.592], [-7.255, 7.175, 16.594], [1.042, 5.078, 16.558], [-1.032, 2.997, 16.564], [-7.945, 9.95, 16.598], [-10.015, 7.872, 16.602], [-7.473, 11.549, 17.999], [-8.855, 6.696, 18.017], [-9.55, 9.47, 18.002], [-6.782, 8.776, 18.009], [-4.019, 8.077, 18.006], [-1.26, 7.381, 17.976], [-2.643, 2.533, 17.971], [-6.1, 5.997, 18.0], [-3.339, 5.3, 17.982], [-0.564, 4.612, 17.973], [2.219, 3.923, 17.968], [0.144, 1.843, 17.972], [-7.947, 9.938, 19.439], [-5.18, 9.246, 19.453], [-10.025, 7.861, 19.441], [-7.26, 7.168, 19.45], [-4.498, 6.474, 19.432], [-1.733, 5.779, 19.405], [1.043, 5.085, 19.392], [-6.575, 4.398, 19.43], [-3.81, 3.7, 19.403], [-1.035, 3.008, 19.393], [1.744, 2.317, 19.405], [-0.334, 0.239, 19.403], [-7.479, 11.541, 20.85], [-8.865, 6.695, 20.886], [-9.556, 9.463, 20.852], [-6.786, 8.774, 20.888], [-4.023, 8.081, 20.878], [-1.254, 7.386, 20.845], [-2.641, 2.535, 20.814], [-6.097, 6.004, 20.876], [-3.334, 5.308, 20.844], [-0.564, 4.614, 20.812], [2.21, 3.921, 20.815], [0.133, 1.845, 20.814]]}}, {"contact_face": "(10-10)", "contact_strains_percent": [3.6, 0.9], "area_angstrom2": 69.1, "formula": "C44Al16As35In17W48", "electron_barrier_eV": 0.21, "hole_barrier_eV": 1.15, "interface_energy_J_per_m2": 2.71, "rough_electron_barriers_at_the_semiconductors_upper_and_lower_faces_from_the_field_in_its_middle_eV": [0.0, 0.43], "k_mesh": [4, 4, 1], "largest_force_eV_per_angstrom": 0.052, "relaxation_settled": true, "thickest_mixed_layer_angstrom": 0.0, "contact_atoms": 92, "contact_atoms_over_3.6_angstrom_from_the_semiconductors": 62, "structure_from_the_learned_potential": {"lattice_angstrom": [[8.311, 0.0, 0.0], [0.0, 8.311, 0.0], [0.752, -1.042, 39.597]], "species": ["C", "C", "C", "C", "C", "C", "C", "C", "W", "W", "W", "W", "W", "W", "W", "W", "C", "C", "C", "C", "As", "As", "As", "In", "In", "In", "In", "As", "As", "As", "As", "In", "Al", "Al", "Al", "Al", "As", "As", "As", "As", "In", "In", "In", "In", "As", "As", "As", "As", "Al", "Al", "Al", "Al", "As", "As", "As", "As", "In", "In", "In", "In", "As", "As", "As", "As", "Al", "Al", "Al", "Al", "As", "As", "As", "As", "In", "In", "In", "In", "As", "As", "As", "As", "Al", "Al", "Al", "Al", "As", "As", "As", "As", "W", "W", "W", "W", "W", "W", "W", "W", "C", "C", "C", "C", "C", "C", "C", "C", "W", "W", "W", "W", "W", "W", "W", "W", "C", "C", "C", "C", "C", "C", "C", "C", "W", "W", "W", "W", "W", "W", "W", "W", "C", "C", "C", "C", "C", "C", "C", "C", "W", "W", "W", "W", "W", "W", "W", "W", "C", "C", "C", "C", "C", "C", "C", "C", "W", "W", "W", "W", "W", "W", "W", "W"], "cartesian_positions_angstrom": [[1.324, 1.018, -15.293], [7.544, 7.238, -15.29], [3.382, 3.103, -15.251], [5.468, 5.188, -15.239], [1.314, 5.171, -15.218], [3.395, 7.252, -15.223], [7.553, 3.103, -15.202], [5.469, 1.018, -15.2], [0.346, 1.985, -13.627], [4.35, 2.074, -13.624], [6.5, 4.21, -13.622], [6.601, 8.238, -13.623], [2.361, 4.136, -13.572], [0.285, 6.264, -13.573], [2.31, -0.034, -13.597], [4.424, 6.206, -13.576], [0.272, -0.014, -12.993], [2.331, 2.041, -12.926], [6.521, 6.239, -12.859], [2.34, 6.218, -12.812], [0.284, 4.126, -12.063], [4.49, -0.004, -12.093], [4.443, 4.121, -12.029], [6.59, 2.033, -11.64], [2.03, 1.308, -10.676], [6.197, 6.218, -10.569], [2.048, 6.609, -10.521], [0.431, 2.09, -8.423], [-0.024, 6.276, -8.812], [3.802, 2.075, -8.53], [4.126, 6.24, -8.797], [6.275, 2.062, -8.997], [0.044, -0.058, -7.242], [0.054, 4.264, -7.28], [4.116, 8.253, -7.28], [4.098, 4.226, -7.301], [6.229, -0.01, -5.944], [6.229, 4.167, -5.972], [2.091, -0.047, -5.87], [2.082, 4.204, -5.878], [6.233, 6.233, -4.298], [6.233, 2.078, -4.298], [2.078, 6.233, -4.298], [2.078, 2.078, -4.298], [0.0, 6.233, -2.695], [0.0, 2.078, -2.695], [4.156, 6.233, -2.695], [4.156, 2.078, -2.695], [0.0, 0.0, -1.348], [0.0, 4.156, -1.348], [4.156, 8.311, -1.348], [4.156, 4.156, -1.348], [6.233, 0.0, 0.0], [6.233, 4.156, 0.0], [2.078, 0.0, 0.0], [2.078, 4.156, 0.0], [6.233, 6.233, 1.603], [6.233, 2.078, 1.603], [2.078, 6.233, 1.603], [2.078, 2.078, 1.603], [0.0, 6.233, 3.206], [0.0, 2.078, 3.206], [4.156, 6.233, 3.206], [4.156, 2.078, 3.206], [0.0, 0.0, 4.554], [0.0, 4.156, 4.554], [4.156, 8.311, 4.554], [4.156, 4.156, 4.554], [6.233, -0.005, 5.918], [6.233, 4.15, 5.918], [2.077, -0.005, 5.918], [2.077, 4.15, 5.918], [6.228, 2.073, 7.499], [6.228, 6.228, 7.499], [2.072, 6.228, 7.499], [2.072, 2.073, 7.499], [4.151, 2.063, 9.119], [8.307, 6.218, 9.119], [8.307, 2.063, 9.119], [4.151, 6.218, 9.119], [-0.0, 4.14, 10.436], [4.155, 8.296, 10.436], [-0.0, 8.296, 10.436], [4.155, 4.14, 10.436], [6.228, 4.136, 11.807], [6.228, 8.292, 11.807], [2.072, 8.292, 11.807], [2.072, 4.136, 11.807], [4.151, 4.138, 13.556], [8.307, 8.293, 13.556], [4.151, 8.293, 13.556], [8.307, 4.138, 13.556], [6.227, 2.059, 13.564], [2.072, 6.215, 13.564], [6.227, 6.215, 13.564], [2.072, 2.059, 13.564], [8.305, 2.06, 14.316], [4.149, 6.216, 14.316], [4.149, 2.06, 14.316], [8.305, 6.215, 14.316], [2.071, 4.138, 14.451], [6.226, 4.138, 14.451], [6.226, 8.294, 14.451], [2.071, 8.294, 14.451], [5.18, 5.183, 16.029], [1.024, 5.182, 16.029], [1.024, 1.027, 16.029], [5.18, 1.027, 16.029], [7.273, 7.247, 16.029], [3.117, 3.091, 16.029], [7.273, 3.091, 16.029], [3.117, 7.247, 16.029], [7.266, 1.02, 16.871], [5.188, 7.253, 16.871], [7.265, 5.176, 16.871], [5.188, 3.097, 16.871], [3.11, 1.02, 16.871], [1.032, 7.253, 16.871], [3.11, 5.176, 16.871], [1.032, 3.097, 16.871], [8.303, 4.136, 18.537], [6.226, 2.058, 18.539], [8.303, 8.292, 18.537], [6.225, 6.214, 18.539], [4.148, 4.136, 18.537], [2.07, 2.058, 18.539], [4.148, 8.292, 18.537], [2.07, 6.214, 18.538], [8.302, 2.058, 19.37], [6.225, 8.292, 19.37], [8.302, 6.213, 19.369], [6.224, 4.135, 19.37], [4.148, 2.058, 19.37], [2.07, 8.292, 19.369], [4.148, 6.214, 19.37], [2.069, 4.135, 19.369], [1.028, 5.172, 21.029], [7.261, 3.096, 21.035], [1.029, 1.02, 21.03], [7.262, 7.253, 21.031], [5.185, 5.174, 21.033], [3.108, 3.097, 21.032], [5.187, 1.022, 21.034], [3.109, 7.253, 21.029], [1.026, 3.094, 21.865], [7.26, 1.021, 21.867], [1.028, 7.25, 21.855], [7.258, 5.171, 21.858], [5.184, 3.098, 21.867], [3.11, 1.022, 21.856], [5.187, 7.253, 21.866], [3.109, 5.17, 21.864], [2.072, 6.203, 23.522], [8.298, 4.128, 23.536], [2.064, 2.064, 23.534], [8.293, 8.297, 23.529], [6.217, 6.214, 23.537], [4.141, 4.138, 23.545], [6.225, 2.056, 23.557], [4.153, 8.291, 23.535]]}, "structure_relaxed_in_r2scan": {"lattice_angstrom": [[8.311, 0.0, 0.0], [0.0, 8.311, 0.0], [0.787, -1.004, 39.62]], "species": ["C", "C", "C", "C", "C", "C", "C", "C", "W", "W", "W", "W", "W", "W", "W", "W", "C", "C", "C", "C", "As", "As", "As", "In", "In", "In", "In", "As", "As", "As", "As", "In", "Al", "Al", "Al", "Al", "As", "As", "As", "As", "In", "In", "In", "In", "As", "As", "As", "As", "Al", "Al", "Al", "Al", "As", "As", "As", "As", "In", "In", "In", "In", "As", "As", "As", "As", "Al", "Al", "Al", "Al", "As", "As", "As", "As", "In", "In", "In", "In", "As", "As", "As", "As", "Al", "Al", "Al", "Al", "As", "As", "As", "As", "W", "W", "W", "W", "W", "W", "W", "W", "C", "C", "C", "C", "C", "C", "C", "C", "W", "W", "W", "W", "W", "W", "W", "W", "C", "C", "C", "C", "C", "C", "C", "C", "W", "W", "W", "W", "W", "W", "W", "W", "C", "C", "C", "C", "C", "C", "C", "C", "W", "W", "W", "W", "W", "W", "W", "W", "C", "C", "C", "C", "C", "C", "C", "C", "W", "W", "W", "W", "W", "W", "W", "W"], "cartesian_positions_angstrom": [[1.3, 0.973, -15.288], [7.519, 7.197, -15.283], [3.349, 3.074, -15.226], [5.433, 5.148, -15.216], [1.276, 5.139, -15.209], [3.36, 7.23, -15.216], [7.522, 3.06, -15.167], [5.447, 0.981, -15.175], [0.321, 1.95, -13.616], [4.292, 2.035, -13.593], [6.466, 4.194, -13.591], [6.569, 8.195, -13.627], [2.331, 4.115, -13.564], [0.258, 6.236, -13.591], [2.27, -0.073, -13.618], [4.373, 6.175, -13.564], [0.228, -0.045, -13.031], [2.3, 2.003, -12.916], [6.486, 6.199, -12.867], [2.311, 6.198, -12.833], [0.233, 4.073, -12.065], [4.474, -0.022, -12.12], [4.427, 4.045, -12.02], [6.54, 1.982, -11.66], [2.043, 1.362, -10.631], [6.291, 6.271, -10.572], [2.113, 6.763, -10.54], [0.43, 2.108, -8.418], [0.057, 6.263, -8.812], [3.796, 2.09, -8.512], [4.168, 6.237, -8.825], [6.275, 2.003, -9.041], [0.057, -0.057, -7.253], [0.053, 4.263, -7.269], [4.133, 8.245, -7.289], [4.114, 4.238, -7.3], [6.241, -0.01, -5.93], [6.232, 4.174, -5.943], [2.103, -0.047, -5.866], [2.091, 4.209, -5.87], [6.233, 6.233, -4.298], [6.233, 2.078, -4.298], [2.078, 6.233, -4.298], [2.078, 2.078, -4.298], [0.0, 6.233, -2.695], [0.0, 2.078, -2.695], [4.156, 6.233, -2.695], [4.156, 2.078, -2.695], [0.0, 0.0, -1.348], [0.0, 4.156, -1.348], [4.156, 8.311, -1.348], [4.156, 4.156, -1.348], [6.233, 0.0, 0.0], [6.233, 4.156, 0.0], [2.078, 0.0, 0.0], [2.078, 4.156, 0.0], [6.233, 6.233, 1.603], [6.233, 2.078, 1.603], [2.078, 6.233, 1.603], [2.078, 2.078, 1.603], [0.0, 6.233, 3.206], [0.0, 2.078, 3.206], [4.156, 6.233, 3.206], [4.156, 2.078, 3.206], [0.0, 0.0, 4.554], [0.0, 4.156, 4.554], [4.156, 8.311, 4.554], [4.156, 4.156, 4.554], [6.233, -0.004, 5.904], [6.233, 4.152, 5.904], [2.077, -0.004, 5.904], [2.077, 4.152, 5.904], [6.231, 2.073, 7.493], [6.231, 6.228, 7.494], [2.075, 6.228, 7.494], [2.075, 2.073, 7.493], [4.153, 2.068, 9.093], [8.308, 6.223, 9.093], [8.308, 2.068, 9.092], [4.153, 6.223, 9.093], [-0.004, 4.145, 10.403], [4.152, 8.3, 10.403], [-0.004, 8.301, 10.403], [4.152, 4.145, 10.403], [6.229, 4.139, 11.808], [6.229, 8.295, 11.808], [2.073, 8.296, 11.808], [2.073, 4.14, 11.808], [4.149, 4.139, 13.606], [8.305, 8.294, 13.606], [4.149, 8.294, 13.606], [8.305, 4.138, 13.607], [6.226, 2.061, 13.593], [2.071, 6.217, 13.593], [6.226, 6.217, 13.593], [2.071, 2.061, 13.593], [8.304, 2.061, 14.368], [4.148, 6.217, 14.368], [4.149, 2.061, 14.368], [8.304, 6.216, 14.367], [2.071, 4.139, 14.448], [6.227, 4.139, 14.448], [6.227, 8.294, 14.448], [2.071, 8.295, 14.448], [5.182, 5.183, 16.069], [1.026, 5.182, 16.069], [1.026, 1.027, 16.069], [5.182, 1.027, 16.069], [7.271, 7.25, 16.069], [3.115, 3.094, 16.069], [7.271, 3.094, 16.069], [3.115, 7.25, 16.069], [7.264, 1.019, 16.899], [5.188, 7.257, 16.899], [7.264, 5.175, 16.899], [5.188, 3.102, 16.899], [3.109, 1.019, 16.899], [1.033, 7.257, 16.898], [3.11, 5.174, 16.898], [1.032, 3.101, 16.899], [8.303, 4.137, 18.568], [6.226, 2.06, 18.568], [8.304, 8.294, 18.568], [6.226, 6.216, 18.568], [4.148, 4.138, 18.568], [2.07, 2.06, 18.568], [4.149, 8.294, 18.568], [2.07, 6.216, 18.566], [8.304, 2.058, 19.398], [6.228, 8.294, 19.399], [8.303, 6.215, 19.393], [6.225, 4.137, 19.397], [4.149, 2.062, 19.397], [2.071, 8.294, 19.394], [4.148, 6.217, 19.395], [2.069, 4.138, 19.396], [1.029, 5.174, 21.065], [7.262, 3.098, 21.071], [1.03, 1.021, 21.068], [7.264, 7.254, 21.068], [5.188, 5.175, 21.068], [3.111, 3.098, 21.068], [5.189, 1.025, 21.07], [3.111, 7.256, 21.065], [1.032, 3.098, 21.898], [7.261, 1.026, 21.899], [1.031, 7.251, 21.882], [7.26, 5.175, 21.89], [5.187, 3.099, 21.902], [3.11, 1.026, 21.888], [5.189, 7.254, 21.895], [3.112, 5.172, 21.892], [2.08, 6.2, 23.541], [8.308, 4.132, 23.56], [2.07, 2.068, 23.562], [8.297, 8.299, 23.554], [6.218, 6.214, 23.562], [4.142, 4.144, 23.575], [6.228, 2.059, 23.589], [4.152, 8.289, 23.555]]}}, {"contact_face": "(10-12)", "contact_strains_percent": [1.6, 0.9], "area_angstrom2": 69.1, "formula": "C36Al16As32In17W40", "electron_barrier_eV": 0.62, "hole_barrier_eV": 0.74, "interface_energy_J_per_m2": 2.98, "rough_electron_barriers_at_the_semiconductors_upper_and_lower_faces_from_the_field_in_its_middle_eV": [0.7, 0.55], "depth_of_the_deepest_atom_whose_bonding_differs_from_the_bulks_angstrom": 4.6, "k_mesh": [4, 4, 1], "largest_force_eV_per_angstrom": 0.061, "relaxation_settled": true, "thickest_mixed_layer_angstrom": 0.0, "contact_atoms": 76, "contact_atoms_over_3.6_angstrom_from_the_semiconductors": 48, "structure_from_the_learned_potential": {"lattice_angstrom": [[8.311, 0.0, 0.0], [0.0, 8.311, 0.0], [2.851, -1.884, 35.342]], "species": ["W", "W", "W", "W", "C", "C", "C", "C", "W", "W", "W", "W", "C", "C", "C", "C", "W", "W", "W", "W", "As", "As", "As", "As", "Al", "In", "In", "In", "As", "As", "As", "As", "In", "In", "Al", "Al", "Al", "Al", "As", "As", "As", "As", "In", "In", "In", "In", "As", "As", "As", "As", "Al", "Al", "Al", "Al", "As", "As", "As", "As", "In", "In", "In", "In", "As", "As", "As", "As", "Al", "Al", "Al", "Al", "As", "As", "As", "As", "In", "In", "In", "In", "As", "As", "As", "Al", "Al", "As", "Al", "W", "W", "W", "W", "C", "C", "C", "C", "W", "W", "W", "W", "C", "C", "C", "C", "W", "W", "W", "W", "C", "C", "C", "C", "W", "W", "W", "W", "C", "C", "C", "C", "W", "W", "W", "W", "C", "C", "C", "C", "W", "W", "W", "W", "C", "C", "C", "C", "W", "W", "W", "W", "C", "C", "C", "C"], "cartesian_positions_angstrom": [[0.607, 5.653, -15.84], [6.863, 7.709, -15.829], [2.71, 3.559, -15.838], [4.77, 1.497, -15.832], [6.357, 3.057, -15.425], [4.27, 5.143, -15.428], [2.194, 7.212, -15.428], [0.109, 0.978, -15.406], [4.237, 7.188, -14.611], [0.094, 3.023, -14.601], [2.164, 0.949, -14.549], [6.334, 5.115, -14.57], [7.874, 6.659, -14.256], [1.655, 4.597, -14.282], [5.804, 8.749, -14.252], [3.721, 2.518, -14.255], [1.662, 6.645, -13.451], [7.868, 8.731, -13.407], [3.733, 4.653, -13.429], [5.848, 2.526, -13.429], [1.325, 4.178, -12.337], [5.399, 8.444, -12.315], [1.711, 0.472, -11.949], [5.855, 4.655, -11.911], [3.473, 2.246, -12.261], [3.502, 6.538, -11.276], [7.576, 2.313, -11.226], [7.852, 6.511, -11.529], [4.721, 2.069, -8.613], [3.647, 6.273, -8.58], [0.241, 6.212, -8.755], [8.319, 2.118, -8.669], [2.402, 2.122, -9.682], [6.047, 5.526, -9.18], [-0.029, -0.045, -7.323], [0.031, 4.19, -7.276], [4.15, 8.394, -7.25], [4.113, 4.033, -7.242], [6.239, -0.024, -5.926], [6.237, 4.188, -5.938], [2.044, 0.018, -5.936], [2.066, 4.136, -5.895], [6.233, 6.233, -4.298], [6.233, 2.078, -4.298], [2.078, 6.233, -4.298], [2.078, 2.078, -4.298], [0.0, 6.233, -2.695], [0.0, 2.078, -2.695], [4.156, 6.233, -2.695], [4.156, 2.078, -2.695], [0.0, 0.0, -1.348], [0.0, 4.156, -1.348], [4.156, 8.311, -1.348], [4.156, 4.156, -1.348], [6.233, 0.0, 0.0], [6.233, 4.156, 0.0], [2.078, 0.0, 0.0], [2.078, 4.156, 0.0], [6.233, 6.233, 1.603], [6.233, 2.078, 1.603], [2.078, 6.233, 1.603], [2.078, 2.078, 1.603], [0.0, 6.233, 3.206], [0.0, 2.078, 3.206], [4.156, 6.233, 3.206], [4.156, 2.078, 3.206], [0.0, 0.0, 4.554], [0.0, 4.156, 4.554], [4.156, 8.311, 4.554], [4.156, 4.156, 4.554], [6.238, -0.076, 5.921], [6.23, 4.194, 5.805], [2.055, 0.218, 5.974], [2.106, 3.978, 6.001], [7.022, 6.144, 7.394], [5.797, 2.124, 7.25], [1.677, 6.265, 7.156], [1.935, 2.073, 8.102], [-0.914, 3.307, 9.466], [5.17, 5.525, 9.385], [3.05, 7.632, 9.491], [3.501, 3.786, 9.877], [5.431, 1.679, 9.872], [-0.66, 8.009, 9.872], [1.394, 5.754, 9.886], [-1.041, 5.486, 10.842], [5.189, 7.572, 10.871], [1.098, 3.331, 10.896], [3.019, 1.368, 10.904], [4.64, 2.878, 11.358], [0.481, 6.995, 11.357], [2.593, 4.932, 11.376], [6.703, 0.778, 11.375], [6.723, 2.832, 12.018], [2.54, 7.011, 12.031], [4.644, 4.929, 12.061], [0.465, 0.758, 12.097], [-0.053, 4.389, 12.486], [4.088, 8.554, 12.502], [6.18, 6.465, 12.501], [2.011, 2.307, 12.556], [-0.077, 6.451, 13.335], [2.012, 4.384, 13.342], [4.094, 2.302, 13.338], [6.16, 8.526, 13.343], [5.647, 3.856, 13.732], [-0.591, 1.773, 13.74], [1.478, 8.01, 13.742], [3.568, 5.937, 13.738], [-0.606, 3.839, 14.552], [5.628, 5.916, 14.556], [1.47, 1.76, 14.575], [3.547, 7.997, 14.557], [3.028, 3.317, 14.985], [0.944, 5.391, 14.98], [5.101, 1.236, 14.982], [-1.134, 7.467, 14.984], [5.092, 3.301, 15.798], [3.012, 5.382, 15.799], [7.167, 1.224, 15.802], [0.933, 7.455, 15.804], [0.401, 2.772, 16.214], [6.636, 4.847, 16.205], [2.482, 0.688, 16.215], [4.559, 6.926, 16.21], [2.472, 2.76, 17.036], [0.393, 4.839, 17.035], [4.549, 0.682, 17.037], [6.626, 6.916, 17.036], [6.106, 2.234, 17.45], [4.023, 4.316, 17.446], [-0.132, 8.471, 17.454], [1.949, 6.388, 17.453], [-0.137, 2.229, 18.278], [6.09, 4.303, 18.267], [1.937, 8.453, 18.277], [4.016, 6.385, 18.278], [3.477, 1.683, 18.683], [1.406, 3.773, 18.68], [5.561, 7.927, 18.681], [-0.679, 5.844, 18.68]]}, "structure_relaxed_in_r2scan": {"lattice_angstrom": [[8.311, 0.0, 0.0], [0.0, 8.311, 0.0], [2.911, -1.836, 35.43]], "species": ["W", "W", "W", "W", "C", "C", "C", "C", "W", "W", "W", "W", "C", "C", "C", "C", "W", "W", "W", "W", "As", "As", "As", "As", "Al", "In", "In", "In", "As", "As", "As", "As", "In", "In", "Al", "Al", "Al", "Al", "As", "As", "As", "As", "In", "In", "In", "In", "As", "As", "As", "As", "Al", "Al", "Al", "Al", "As", "As", "As", "As", "In", "In", "In", "In", "As", "As", "As", "As", "Al", "Al", "Al", "Al", "As", "As", "As", "As", "In", "In", "In", "In", "As", "As", "As", "Al", "Al", "As", "Al", "W", "W", "W", "W", "C", "C", "C", "C", "W", "W", "W", "W", "C", "C", "C", "C", "W", "W", "W", "W", "C", "C", "C", "C", "W", "W", "W", "W", "C", "C", "C", "C", "W", "W", "W", "W", "C", "C", "C", "C", "W", "W", "W", "W", "C", "C", "C", "C", "W", "W", "W", "W", "C", "C", "C", "C"], "cartesian_positions_angstrom": [[0.38, 5.664, -15.95], [6.623, 7.735, -15.944], [2.478, 3.578, -15.948], [4.539, 1.521, -15.944], [6.122, 3.085, -15.548], [4.049, 5.161, -15.562], [1.97, 7.235, -15.518], [-0.112, 1.004, -15.505], [4.017, 7.193, -14.738], [-0.16, 3.049, -14.736], [1.934, 0.962, -14.694], [6.089, 5.132, -14.796], [7.629, 6.669, -14.323], [1.423, 4.613, -14.352], [5.582, 8.788, -14.336], [3.506, 2.551, -14.331], [1.415, 6.678, -13.576], [7.644, 8.757, -13.553], [3.505, 4.689, -13.574], [5.614, 2.57, -13.552], [1.095, 4.24, -12.404], [5.195, 8.469, -12.391], [1.374, 0.388, -11.952], [4.694, 3.825, -11.373], [3.123, 2.156, -12.409], [3.27, 6.48, -11.285], [7.371, 2.33, -11.274], [7.008, 5.958, -12.205], [4.735, 1.962, -8.534], [4.034, 6.267, -8.656], [0.549, 6.276, -8.655], [8.322, 2.187, -8.73], [2.465, 2.096, -9.685], [6.471, 6.156, -9.523], [0.063, -0.03, -7.311], [0.091, 4.278, -7.271], [4.206, 8.337, -7.181], [4.228, 4.044, -7.285], [6.317, -0.025, -5.893], [6.3, 4.184, -5.918], [2.098, 0.029, -5.888], [2.153, 4.134, -5.906], [6.233, 6.233, -4.298], [6.233, 2.078, -4.298], [2.078, 6.233, -4.298], [2.078, 2.078, -4.298], [0.0, 6.233, -2.695], [0.0, 2.078, -2.695], [4.156, 6.233, -2.695], [4.156, 2.078, -2.695], [0.0, 0.0, -1.348], [0.0, 4.156, -1.348], [4.156, 8.311, -1.348], [4.156, 4.156, -1.348], [6.233, 0.0, 0.0], [6.233, 4.156, 0.0], [2.078, 0.0, 0.0], [2.078, 4.156, 0.0], [6.233, 6.233, 1.603], [6.233, 2.078, 1.603], [2.078, 6.233, 1.603], [2.078, 2.078, 1.603], [0.0, 6.233, 3.206], [0.0, 2.078, 3.206], [4.156, 6.233, 3.206], [4.156, 2.078, 3.206], [0.0, 0.0, 4.554], [0.0, 4.156, 4.554], [4.156, 8.311, 4.554], [4.156, 4.156, 4.554], [6.273, -0.175, 5.976], [6.25, 4.203, 5.869], [2.092, 0.151, 5.931], [2.131, 3.983, 5.927], [7.084, 6.049, 7.607], [5.644, 2.05, 7.204], [1.652, 6.213, 7.171], [2.591, 2.059, 7.82], [-1.066, 3.33, 9.462], [4.957, 5.586, 9.406], [2.854, 7.719, 9.508], [3.308, 3.904, 9.948], [5.351, 1.746, 9.956], [-0.914, 8.061, 9.862], [1.21, 5.873, 9.925], [-1.225, 5.554, 10.809], [5.014, 7.664, 10.863], [0.926, 3.41, 10.902], [2.848, 1.467, 10.904], [4.466, 2.948, 11.356], [0.293, 7.085, 11.388], [2.4, 5.014, 11.394], [6.546, 0.848, 11.424], [6.545, 2.897, 12.062], [2.353, 7.08, 12.06], [4.453, 4.991, 12.094], [0.306, 0.842, 12.111], [-0.234, 4.452, 12.468], [3.906, 8.62, 12.486], [5.995, 6.531, 12.483], [1.846, 2.386, 12.551], [-0.263, 6.514, 13.328], [1.839, 4.452, 13.347], [3.917, 2.376, 13.34], [5.979, 8.587, 13.35], [5.468, 3.919, 13.727], [-0.764, 1.83, 13.736], [1.292, 8.082, 13.731], [3.386, 6.003, 13.738], [-0.779, 3.908, 14.544], [5.451, 5.983, 14.546], [1.296, 1.826, 14.564], [3.374, 8.065, 14.551], [2.858, 3.386, 14.978], [0.769, 5.463, 14.972], [4.924, 1.304, 14.977], [-1.304, 7.537, 14.976], [4.919, 3.367, 15.786], [2.839, 5.449, 15.789], [6.992, 1.288, 15.785], [0.756, 7.521, 15.786], [0.239, 2.847, 16.195], [6.471, 4.92, 16.198], [2.313, 0.763, 16.204], [4.392, 7.002, 16.203], [2.299, 2.825, 17.012], [0.218, 4.905, 17.008], [4.376, 0.745, 17.019], [6.451, 6.982, 17.019], [5.934, 2.304, 17.435], [3.861, 4.387, 17.433], [-0.302, 8.537, 17.436], [1.779, 6.464, 17.438], [-0.314, 2.289, 18.231], [5.918, 4.366, 18.24], [1.761, 8.52, 18.246], [3.843, 6.45, 18.252], [3.313, 1.754, 18.675], [1.245, 3.849, 18.646], [5.392, 7.996, 18.677], [-0.846, 5.919, 18.674]]}}], "notes_on_the_results": {"notes": ["in cell 1 the two interfaces together are rich in the semiconductor's anions, as the search could choose among a face's endings and add atoms; a real contact with fewer to draw on could have another barrier", "at electron barriers under 0.08 eV the Fermi level is inside r²SCAN's own conduction band, whose electrons may hold the barrier up", "the search could add or remove atoms at the chemical potentials given, as if from a reservoir, and the interface energy includes what that gained; had the two crystals been their only source, with pure elements left over or the alloy's proportions shifted, the same cells would give 3.05 J/m², or less if those elements reacted in turn", "along (001) this ordered alloy is a stack of pure planes, and the search tried only three of each face's four endings, so which parent compound's layer meets the contact, and a surplus of up to a plane, may come from that limit or from only a slight preference"]}, "run_times": ["structure search with the learned potential PET-MAD, 8 runs (141 to 238 atoms): 643 to 1,068 s each on 16 vCPUs (AMD EPYC, Intel Xeon).", "r²SCAN relaxation in our DFT code, 3 runs (141 to 189 atoms): 307 to 748 s each on 16 vCPUs (AMD EPYC, Intel Xeon).", "r²SCAN single point in our DFT code (189 atoms): 327 s on 60 vCPUs (Intel Xeon).", "r²SCAN single point in our DFT code, 2 runs (141 to 160 atoms): 365 to 404 s each on 16 vCPUs (Intel Xeon)."]}